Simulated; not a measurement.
{"formula": "HfZrCS", "space_group": "P6_3mc", "property": "optical response and colour of a metal", "method": {"name": "r²SCAN", "program": "dft", "known_error": "In our tests on 21 metals, its reflectance near 633 nm missed the measured one by 4 percentage points in the median, but by 19 to 28 in copper, TiN and AuAl₂, and in an earlier test by 38 in VN."}, "notes": ["The spectrum is that of independent particles, without local fields or spin–orbit coupling. The free electrons' damping isn't calculated, but taken as 0.1 eV. The transitions between bands are smeared by 0.1 eV, and their lifetimes, which would smooth peaks and dips, are left out.", "A reflectance is a flat surface's at normal incidence, and the colour is that of its mirror reflection in daylight. They and ε are means over polarisations. The film is free-standing and has that mean ε, and the sunlight is AM1.5G. The sphere is far smaller than the wavelength, and a value for a range is a mean over photon energy.", "The lowest plasmon is taken as the first energy at which ε₁ rises through zero with an ε₂ under 2, or under 5 if that zero is sharp. The strongest peak of energy loss can lie far higher. Over 8 eV ε₁ often grazes zero, so the plasmon can be many eV wide, and another zero could have counted. Its energy hasn't been tested against measurement."], "structure": {"cell": {"a": 3.402, "c": 12.118}, "sites": [["Hf", "2b", "1/3", "2/3", 0], ["Zr", "2b", "1/3", "2/3", 0.3], ["C", "2a", 0, 0, 0.404], ["S", "2b", "1/3", "2/3", 0.6477]], "relaxed_in": "r²SCAN", "starting_structure": "a calculated one from the Open Quantum Materials Database"}, "values": {"unscreened_plasma_energy_of_free_electrons_eV": 3.34, "least_unscreened_plasma_energy_over_polarisations_eV": 2.51, "polarisation_of_plasmon_and_onset": "across c", "lowest_plasmon_eV": 21.3, "interband_onset_eV": null, "reflectance_percent": {"450 nm": 40, "550 nm": 46, "633 nm": 50, "650 nm": 53}, "permittivity_at_633_nm": {"ε1": -1.4, "ε2": 10}, "interband_ε2": {"0.5 eV": 45, "0.75 eV": 40, "1 eV": 36, "1.25 eV": 30, "1.5 eV": 23, "2 eV": 10, "3 eV": 8.6, "5 eV": 8.5}, "plasmonic_quality_−ε1/ε2_at_633_nm": 0.14, "colour_CIELAB": {"L*": 73, "a*": 2, "b*": 7, "C*": 7}, "sunlight_absorbed_by_an_opaque_piece_percent": 46, "daylight_through_a_10_nm_film_percent": 41, "width_of_hyperbolic_range_eV": 0.0, "absorption_of_a_small_sphere_in_water_um2_per_um3": {"400 to 700 nm": 22, "700 to 1350 nm": 5.5}, "mean_interband_ε2_from_800_to_2500_nm": 34}, "ground_state": {"method": "r²SCAN", "program": "dft", "energy_above_hull_meV_per_atom": 0, "magnetic_order": "none"}, "notes_on_the_results": {"notes": ["The free electrons' plasma energy is 3.34 eV (3.7 across c and 2.5 along c). The plasmon is given for light polarised across c, where the crystal conducts best. That polarisation's ε₁ first rises through zero at 2.89 eV, but with an ε₂ of 6.6 that is too damped to count as a plasmon. The lowest zero that is sharp, or has little loss, is the plasmon at 21.30 eV.", "Up to 8 eV, the mean ε₂ of the transitions between bands has a local peak of 9.4 at 6.0 eV. For light polarised across c, the ε₂ of the transitions between bands is already over 1 at 0.3 eV, the lowest energy that is looked at, so no onset is given. A clear window, in which it stays under 1 just above the plasmon, is looked for only where the plasmon lies under 5 eV.", "At 633 nm, by axis, ε is −5.4 + 10i across c and 6.7 + 11i along c. Depending on the polarisation, it reflects 56% across c and 37% along c, a contrast of 19 points.", "The absorption of a small sphere of it in water has no strong, clear peak between 0.5 and 5 eV. The sphere's plasmon needs ε₁ near −3.5 and a small ε₂.", "From 0.40 eV to 2.89 eV, ε₁ is negative for one polarisation and positive for another, and that is the widest of several such stretches. But to count as hyperbolic it has to be larger in size than ε₂ in both, and no such range is 0.05 eV wide. Within that stretch it comes nearest at 1.93 eV, where ε is −6.2 + 10i across c and 6.4 + 11i along c."]}, "run_times": {"this_property": ["r²SCAN single point with independent-particle optics (8 atoms, 676 k-points, 58 empty bands, k·p interpolation between the k-points): 37 min on 4 vCPUs (AMD EPYC)."]}}